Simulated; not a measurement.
{"series": "Core levels after adsorption of HfCp(NMe2)3 on Si(100)", "what_changes": "how the surface is ended", "about": "These values are gathered from the members' own records, and the series may have further members that aren't given here. A pair of members is compared in the methods that have both. The methods disagree on it if two put it in opposite orders, each by more than any stated margin, and it's otherwise too close to tell if one is within that margin. Signs are counted likewise. A percentage is null where the mean size is within the margin. Agreement between methods doesn't show that they're right.", "quantities": [{"quantity": "Hf 4f7/2 binding energy from the clean face's vacuum level, in eV", "methods_and_checks": ["Plane-wave PAW DFT in VASP 6.6.1, as the difference of total energies with and without a core hole, corrected on a surface for the hole's periodic images. Each functional takes the same structure, which r²SCAN+rVV10 in our DFT code relaxed, mostly from a learned potential's proposal. Each element's binding energies are tied to one measured line, so the functionals' agreement on their size shows little, and it's their changes between members that test them. The runs have a frozen core, and on our test molecules r²SCAN's 2p shifts of Al, Si, P and S were on average 6 to 7% larger than all-electron PySCF's, by up to 0.6 eV, and some metals' were off by as large a share or more. A small shift whose initial- and final-state parts nearly cancel can be off by a larger one. A member with unlike atoms of an element gives the sort that its note names. Unless the quantity names an element, that atom can be of another element from one member to the next, as the one that binds comes first. Outside metals each face has its own zero, its vacuum level, so a change of binding energy between faces includes that of their potentials, and spectra wouldn't show it as it stands. Members can differ in their site and coverage, and their own records have the known errors."], "members": [{"member": "bare Si(100), with buckled dimers (p(2×2))", "note": "4f7/2 of Hf in HfCp(NMe2)3, bonded to 3 N and 5 C, and to Si of the surface; its own record has a doubt; its sort is unchecked against measurements. Its energy was slow to settle, probably as electrons drifted into a level that the hole pulls down, so every functional's value may include some or all of that transfer.", "HSE06": 21.56, "PBEsol": 21.24}, {"member": "Si(100)-(2×1), with one F on each dimer atom", "note": "4f7/2 of Hf in HfCp(NMe2)3, bonded to 3 N and 5 C, and to F of the surface; its sort is unchecked against measurements", "r²SCAN": 21.73, "HSE06": 21.68, "PBEsol": 21.38}, {"member": "Si(100)-(2×1), with one OH and one H on each dimer, and every OH on the same side of the row", "note": "4f7/2 of Hf in HfCp(NMe2)3 (which has no bond to the surface), bonded to 3 N and 5 C; its sort is unchecked against measurements", "r²SCAN": 20.5, "HSE06": 20.45, "PBEsol": 20.2}]}, {"quantity": "shift from free HfCp(NMe2)3's Hf bonded to 3 N and 5 C, in eV", "methods_and_checks": ["Plane-wave PAW DFT in VASP 6.6.1, as the difference of total energies with and without a core hole, corrected on a surface for the hole's periodic images. Each functional takes the same structure, which r²SCAN+rVV10 in our DFT code relaxed, mostly from a learned potential's proposal. Each element's binding energies are tied to one measured line, so the functionals' agreement on their size shows little, and it's their changes between members that test them. The runs have a frozen core, and on our test molecules r²SCAN's 2p shifts of Al, Si, P and S were on average 6 to 7% larger than all-electron PySCF's, by up to 0.6 eV, and some metals' were off by as large a share or more. A small shift whose initial- and final-state parts nearly cancel can be off by a larger one. A member with unlike atoms of an element gives the sort that its note names. Unless the quantity names an element, that atom can be of another element from one member to the next, as the one that binds comes first. Outside metals each face has its own zero, its vacuum level, so a change of binding energy between faces includes that of their potentials, and spectra wouldn't show it as it stands. Members can differ in their site and coverage, and their own records have the known errors."], "members": [{"member": "bare Si(100), with buckled dimers (p(2×2))", "note": "4f7/2 of Hf in HfCp(NMe2)3, bonded to 3 N and 5 C, and to Si of the surface; counted from free HfCp(NMe2)3's Hf bonded to 3 N and 5 C; its own record has a doubt; its sort is unchecked against measurements. Its energy was slow to settle, probably as electrons drifted into a level that the hole pulls down, so every functional's value may include some or all of that transfer.", "HSE06": 1.17, "PBEsol": 1.07}, {"member": "Si(100)-(2×1), with one F on each dimer atom", "note": "4f7/2 of Hf in HfCp(NMe2)3, bonded to 3 N and 5 C, and to F of the surface; counted from free HfCp(NMe2)3's Hf bonded to 3 N and 5 C; its sort is unchecked against measurements", "r²SCAN": 1.28, "HSE06": 1.3, "PBEsol": 1.21}, {"member": "Si(100)-(2×1), with one OH and one H on each dimer, and every OH on the same side of the row", "note": "4f7/2 of Hf in HfCp(NMe2)3 (which has no bond to the surface), bonded to 3 N and 5 C; counted from free HfCp(NMe2)3's Hf bonded to 3 N and 5 C; its sort is unchecked against measurements", "r²SCAN": 0.05, "HSE06": 0.06, "PBEsol": 0.02}]}, {"quantity": "N 1s binding energy from the clean face's vacuum level, in eV", "methods_and_checks": ["Plane-wave PAW DFT in VASP 6.6.1, as the difference of total energies with and without a core hole, corrected on a surface for the hole's periodic images. Each functional takes the same structure, which r²SCAN+rVV10 in our DFT code relaxed, mostly from a learned potential's proposal. Each element's binding energies are tied to one measured line, so the functionals' agreement on their size shows little, and it's their changes between members that test them. The runs have a frozen core, and on our test molecules r²SCAN's 2p shifts of Al, Si, P and S were on average 6 to 7% larger than all-electron PySCF's, by up to 0.6 eV, and some metals' were off by as large a share or more. A small shift whose initial- and final-state parts nearly cancel can be off by a larger one. A member with unlike atoms of an element gives the sort that its note names. Unless the quantity names an element, that atom can be of another element from one member to the next, as the one that binds comes first. Outside metals each face has its own zero, its vacuum level, so a change of binding energy between faces includes that of their potentials, and spectra wouldn't show it as it stands. Members can differ in their site and coverage, and their own records have the known errors."], "members": [{"member": "bare Si(100), with buckled dimers (p(2×2))", "note": "1s of N in HfCp(NMe2)3, bonded to 2 C and Hf, and to Si of the surface; its own record has a doubt; its sort is unchecked against measurements", "r²SCAN": 404.58, "HSE06": 404.64, "PBEsol": 404.62}, {"member": "Si(100)-(2×1), with one F on each dimer atom", "note": "1s of N in HfCp(NMe2)3, bonded to 2 C and Hf, and to Si of the surface; its sort is unchecked against measurements", "r²SCAN": 404.92, "HSE06": 405.04, "PBEsol": 404.99}, {"member": "Si(100)-(2×1), with one OH and one H on each dimer, and every OH on the same side of the row", "note": "1s of N in HfCp(NMe2)3 (which has no bond to the surface), bonded to 2 C and Hf; its sort is unchecked against measurements", "r²SCAN": 402.94, "HSE06": 402.97, "PBEsol": 403.11}], "agreement": {"margin": 0.1, "all methods": {"on_each_member's_sign": {"agree": 3, "disagree": 0}, "on_each_pair's_order": {"agree": 3, "disagree": 0}}, "HSE06 against r²SCAN": {"on_each_member's_sign": {"agree": 3, "disagree": 0}, "on_each_pair's_order": {"agree": 3, "disagree": 0}, "mean_difference": 0.07, "mean_absolute_difference_as_percent_of_the_mean_size": 0.0, "mean_absolute_difference_in_changes_between_members_as_percent_of_their_mean_size": 4.5}, "PBEsol against r²SCAN": {"on_each_member's_sign": {"agree": 3, "disagree": 0}, "on_each_pair's_order": {"agree": 3, "disagree": 0}, "mean_difference": 0.0933, "mean_absolute_difference_as_percent_of_the_mean_size": 0.0, "mean_absolute_difference_in_changes_between_members_as_percent_of_their_mean_size": 6.6}}}, {"quantity": "shift from free HfCp(NMe2)3's N bonded to 2 C and Hf, in eV", "methods_and_checks": ["Plane-wave PAW DFT in VASP 6.6.1, as the difference of total energies with and without a core hole, corrected on a surface for the hole's periodic images. Each functional takes the same structure, which r²SCAN+rVV10 in our DFT code relaxed, mostly from a learned potential's proposal. Each element's binding energies are tied to one measured line, so the functionals' agreement on their size shows little, and it's their changes between members that test them. The runs have a frozen core, and on our test molecules r²SCAN's 2p shifts of Al, Si, P and S were on average 6 to 7% larger than all-electron PySCF's, by up to 0.6 eV, and some metals' were off by as large a share or more. A small shift whose initial- and final-state parts nearly cancel can be off by a larger one. A member with unlike atoms of an element gives the sort that its note names. Unless the quantity names an element, that atom can be of another element from one member to the next, as the one that binds comes first. Outside metals each face has its own zero, its vacuum level, so a change of binding energy between faces includes that of their potentials, and spectra wouldn't show it as it stands. Members can differ in their site and coverage, and their own records have the known errors."], "members": [{"member": "bare Si(100), with buckled dimers (p(2×2))", "note": "1s of N in HfCp(NMe2)3, bonded to 2 C and Hf, and to Si of the surface; counted from free HfCp(NMe2)3's N bonded to 2 C and Hf (the mean of 3 such atoms, at 402.88 eV in r²SCAN, which lie from 402.71 to 402.98); its own record has a doubt; its sort is unchecked against measurements", "r²SCAN": 1.7, "HSE06": 1.77, "PBEsol": 1.54}, {"member": "Si(100)-(2×1), with one F on each dimer atom", "note": "1s of N in HfCp(NMe2)3, bonded to 2 C and Hf, and to Si of the surface; counted from free HfCp(NMe2)3's N bonded to 2 C and Hf (the mean of 3 such atoms, at 402.88 eV in r²SCAN, which lie from 402.71 to 402.98); its sort is unchecked against measurements", "r²SCAN": 2.04, "HSE06": 2.17, "PBEsol": 1.91}, {"member": "Si(100)-(2×1), with one OH and one H on each dimer, and every OH on the same side of the row", "note": "1s of N in HfCp(NMe2)3 (which has no bond to the surface), bonded to 2 C and Hf; counted from free HfCp(NMe2)3's N bonded to 2 C and Hf (the mean of 3 such atoms, at 402.88 eV in r²SCAN, which lie from 402.71 to 402.98); its sort is unchecked against measurements", "r²SCAN": 0.07, "HSE06": 0.1, "PBEsol": 0.03}], "agreement": {"margin": 0.1, "all methods": {"on_each_member's_sign": {"agree": 2, "disagree": 0, "too_close_to_tell": 1}, "on_each_pair's_order": {"agree": 3, "disagree": 0}}, "HSE06 against r²SCAN": {"on_each_member's_sign": {"agree": 2, "disagree": 0, "too_close_to_tell": 1}, "on_each_pair's_order": {"agree": 3, "disagree": 0}, "mean_difference": 0.0767, "mean_absolute_difference_as_percent_of_the_mean_size": 6.0, "mean_absolute_difference_in_changes_between_members_as_percent_of_their_mean_size": 5.1}, "PBEsol against r²SCAN": {"on_each_member's_sign": {"agree": 2, "disagree": 0, "too_close_to_tell": 1}, "on_each_pair's_order": {"agree": 3, "disagree": 0}, "mean_difference": -0.11, "mean_absolute_difference_as_percent_of_the_mean_size": 8.7, "mean_absolute_difference_in_changes_between_members_as_percent_of_their_mean_size": 6.1}}}, {"quantity": "C 1s binding energy from the clean face's vacuum level, in eV", "methods_and_checks": ["Plane-wave PAW DFT in VASP 6.6.1, as the difference of total energies with and without a core hole, corrected on a surface for the hole's periodic images. Each functional takes the same structure, which r²SCAN+rVV10 in our DFT code relaxed, mostly from a learned potential's proposal. Each element's binding energies are tied to one measured line, so the functionals' agreement on their size shows little, and it's their changes between members that test them. The runs have a frozen core, and on our test molecules r²SCAN's 2p shifts of Al, Si, P and S were on average 6 to 7% larger than all-electron PySCF's, by up to 0.6 eV, and some metals' were off by as large a share or more. A small shift whose initial- and final-state parts nearly cancel can be off by a larger one. A member with unlike atoms of an element gives the sort that its note names. Unless the quantity names an element, that atom can be of another element from one member to the next, as the one that binds comes first. Outside metals each face has its own zero, its vacuum level, so a change of binding energy between faces includes that of their potentials, and spectra wouldn't show it as it stands. Members can differ in their site and coverage, and their own records have the known errors."], "members": [{"member": "bare Si(100), with buckled dimers (p(2×2))", "note": "1s of C in HfCp(NMe2)3, bonded to 3 H and N; the mean of 1 at 290.60 and 5 at 291.15 in r²SCAN; its own record has a doubt; its sort is unchecked against measurements", "r²SCAN": 291.06, "HSE06": 291.07, "PBEsol": 290.91}, {"member": "Si(100)-(2×1), with one F on each dimer atom", "note": "1s of C in HfCp(NMe2)3, bonded to 3 H and N; the mean of 4 at 291.31 and 2 at 291.31 in r²SCAN; its sort is unchecked against measurements", "r²SCAN": 291.31, "HSE06": 291.33, "PBEsol": 291.24}, {"member": "Si(100)-(2×1), with one OH and one H on each dimer, and every OH on the same side of the row", "note": "1s of C in HfCp(NMe2)3 (which has no bond to the surface), bonded to 3 H and N; its sort is unchecked against measurements", "r²SCAN": 290.4, "HSE06": 290.42, "PBEsol": 290.34}], "agreement": {"margin": 0.1, "all methods": {"on_each_member's_sign": {"agree": 3, "disagree": 0}, "on_each_pair's_order": {"agree": 3, "disagree": 0}}, "HSE06 against r²SCAN": {"on_each_member's_sign": {"agree": 3, "disagree": 0}, "on_each_pair's_order": {"agree": 3, "disagree": 0}, "mean_difference": 0.0167, "mean_absolute_difference_as_percent_of_the_mean_size": 0.0, "mean_absolute_difference_in_changes_between_members_as_percent_of_their_mean_size": 1.1}, "PBEsol against r²SCAN": {"on_each_member's_sign": {"agree": 3, "disagree": 0}, "on_each_pair's_order": {"agree": 3, "disagree": 0}, "mean_difference": -0.0933, "mean_absolute_difference_as_percent_of_the_mean_size": 0.0, "mean_absolute_difference_in_changes_between_members_as_percent_of_their_mean_size": 9.9}}}, {"quantity": "shift from free HfCp(NMe2)3's C bonded to 3 H and N, in eV", "methods_and_checks": ["Plane-wave PAW DFT in VASP 6.6.1, as the difference of total energies with and without a core hole, corrected on a surface for the hole's periodic images. Each functional takes the same structure, which r²SCAN+rVV10 in our DFT code relaxed, mostly from a learned potential's proposal. Each element's binding energies are tied to one measured line, so the functionals' agreement on their size shows little, and it's their changes between members that test them. The runs have a frozen core, and on our test molecules r²SCAN's 2p shifts of Al, Si, P and S were on average 6 to 7% larger than all-electron PySCF's, by up to 0.6 eV, and some metals' were off by as large a share or more. A small shift whose initial- and final-state parts nearly cancel can be off by a larger one. A member with unlike atoms of an element gives the sort that its note names. Unless the quantity names an element, that atom can be of another element from one member to the next, as the one that binds comes first. Outside metals each face has its own zero, its vacuum level, so a change of binding energy between faces includes that of their potentials, and spectra wouldn't show it as it stands. Members can differ in their site and coverage, and their own records have the known errors."], "members": [{"member": "bare Si(100), with buckled dimers (p(2×2))", "note": "1s of C in HfCp(NMe2)3, bonded to 3 H and N; the mean of 1 at -0.15 and 5 at 0.39 in r²SCAN; counted from free HfCp(NMe2)3's C bonded to 3 H and N; its own record has a doubt; its sort is unchecked against measurements", "r²SCAN": 0.3, "HSE06": 0.3, "PBEsol": 0.18}, {"member": "Si(100)-(2×1), with one F on each dimer atom", "note": "1s of C in HfCp(NMe2)3, bonded to 3 H and N; the mean of 4 at 0.56 and 2 at 0.56 in r²SCAN; counted from free HfCp(NMe2)3's C bonded to 3 H and N; its sort is unchecked against measurements", "r²SCAN": 0.56, "HSE06": 0.57, "PBEsol": 0.51}, {"member": "Si(100)-(2×1), with one OH and one H on each dimer, and every OH on the same side of the row", "note": "1s of C in HfCp(NMe2)3 (which has no bond to the surface), bonded to 3 H and N; counted from free HfCp(NMe2)3's C bonded to 3 H and N; its sort is unchecked against measurements", "r²SCAN": -0.35, "HSE06": -0.34, "PBEsol": -0.39}], "agreement": {"margin": 0.1, "all methods": {"on_each_member's_sign": {"agree": 3, "disagree": 0}, "on_each_pair's_order": {"agree": 3, "disagree": 0}}, "HSE06 against r²SCAN": {"on_each_member's_sign": {"agree": 3, "disagree": 0}, "on_each_pair's_order": {"agree": 3, "disagree": 0}, "mean_difference": 0.00667, "mean_absolute_difference_as_percent_of_the_mean_size": 1.7, "mean_absolute_difference_in_changes_between_members_as_percent_of_their_mean_size": 1.1}, "PBEsol against r²SCAN": {"on_each_member's_sign": {"agree": 3, "disagree": 0}, "on_each_pair's_order": {"agree": 3, "disagree": 0}, "mean_difference": -0.07, "mean_absolute_difference_as_percent_of_the_mean_size": 17.4, "mean_absolute_difference_in_changes_between_members_as_percent_of_their_mean_size": 8.8}}}, {"quantity": "shift from free HfCp(NMe2)3's C bonded to H, 2 C and Hf, in eV", "methods_and_checks": ["Plane-wave PAW DFT in VASP 6.6.1, as the difference of total energies with and without a core hole, corrected on a surface for the hole's periodic images. Each functional takes the same structure, which r²SCAN+rVV10 in our DFT code relaxed, mostly from a learned potential's proposal. Each element's binding energies are tied to one measured line, so the functionals' agreement on their size shows little, and it's their changes between members that test them. The runs have a frozen core, and on our test molecules r²SCAN's 2p shifts of Al, Si, P and S were on average 6 to 7% larger than all-electron PySCF's, by up to 0.6 eV, and some metals' were off by as large a share or more. A small shift whose initial- and final-state parts nearly cancel can be off by a larger one. A member with unlike atoms of an element gives the sort that its note names. Unless the quantity names an element, that atom can be of another element from one member to the next, as the one that binds comes first. Outside metals each face has its own zero, its vacuum level, so a change of binding energy between faces includes that of their potentials, and spectra wouldn't show it as it stands. Members can differ in their site and coverage, and their own records have the known errors."], "members": [{"member": "bare Si(100), with buckled dimers (p(2×2))", "note": "1s of C in HfCp(NMe2)3, bonded to H, 2 C and Hf; counted from free HfCp(NMe2)3's C bonded to H, 2 C and Hf; its own record has a doubt; its sort is unchecked against measurements. Its energy was slow to settle, probably as electrons drifted into a level that the hole pulls down, so every functional's value may include some or all of that transfer.", "HSE06": 0.39, "PBEsol": 0.36}, {"member": "Si(100)-(2×1), with one F on each dimer atom", "note": "1s of C in HfCp(NMe2)3, bonded to H, 2 C and Hf; counted from free HfCp(NMe2)3's C bonded to H, 2 C and Hf; its sort is unchecked against measurements", "r²SCAN": 0.74, "HSE06": 0.73, "PBEsol": 0.71}, {"member": "Si(100)-(2×1), with one OH and one H on each dimer, and every OH on the same side of the row", "note": "1s of C in HfCp(NMe2)3 (which has no bond to the surface), bonded to H, 2 C and Hf; counted from free HfCp(NMe2)3's C bonded to H, 2 C and Hf; its sort is unchecked against measurements", "r²SCAN": -0.23, "HSE06": -0.22, "PBEsol": -0.25}]}, {"quantity": "shift from the substrate's own line, of a surface atom that the species has changed, in eV", "methods_and_checks": ["Plane-wave PAW DFT in VASP 6.6.1, as the difference of total energies with and without a core hole, corrected on a surface for the hole's periodic images. Each functional takes the same structure, which r²SCAN+rVV10 in our DFT code relaxed, mostly from a learned potential's proposal. Each element's binding energies are tied to one measured line, so the functionals' agreement on their size shows little, and it's their changes between members that test them. The runs have a frozen core, and on our test molecules r²SCAN's 2p shifts of Al, Si, P and S were on average 6 to 7% larger than all-electron PySCF's, by up to 0.6 eV, and some metals' were off by as large a share or more. A small shift whose initial- and final-state parts nearly cancel can be off by a larger one. A member with unlike atoms of an element gives the sort that its note names. Unless the quantity names an element, that atom can be of another element from one member to the next, as the one that binds comes first. Outside metals each face has its own zero, its vacuum level, so a change of binding energy between faces includes that of their potentials, and spectra wouldn't show it as it stands. Members can differ in their site and coverage, and their own records have the known errors."], "members": [{"member": "bare Si(100), with buckled dimers (p(2×2))", "note": "2p3/2 of surface Si bonded to 3 Si, and to N of the species; its own record has a doubt; its sort is unchecked against measurements", "r²SCAN": 0.52, "HSE06": 0.54, "PBEsol": 0.46}, {"member": "Si(100)-(2×1), with one F on each dimer atom", "note": "2p3/2 of surface Si bonded to F and 3 Si, and to N of the species; its sort is unchecked against measurements", "r²SCAN": 1.2, "HSE06": 1.24, "PBEsol": 1.06}], "agreement": {"margin": 0.1, "all methods": {"on_each_member's_sign": {"agree": 2, "disagree": 0}, "on_each_pair's_order": {"agree": 1, "disagree": 0}}, "HSE06 against r²SCAN": {"on_each_member's_sign": {"agree": 2, "disagree": 0}, "on_each_pair's_order": {"agree": 1, "disagree": 0}, "mean_difference": 0.03, "mean_absolute_difference_as_percent_of_the_mean_size": 3.5, "mean_absolute_difference_in_changes_between_members_as_percent_of_their_mean_size": 2.9}, "PBEsol against r²SCAN": {"on_each_member's_sign": {"agree": 2, "disagree": 0}, "on_each_pair's_order": {"agree": 1, "disagree": 0}, "mean_difference": -0.1, "mean_absolute_difference_as_percent_of_the_mean_size": 11.6, "mean_absolute_difference_in_changes_between_members_as_percent_of_their_mean_size": 11.8}}}]}